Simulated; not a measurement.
{"formula": "KSr2LaTe4", "space_group": "P2/m", "property": "orbital make-up of the electronic states", "method": {"name": "r²SCAN+rVV10, with Löwdin's projections of the states", "program": "our DFT code", "known_error": "In our tests on 61 crystals, our DFT code and VASP agreed within 0.05 eV on a centre and 1 point on a share nine times in ten, but another choice of orbitals often changes a share by 10 to 60% of itself, and typically moves a centre by 0.1 eV, or by 0.3 for an early metal's d and 0.7 for a metal's p."}, "notes": ["Our DFT code projects the states on free atoms' orbitals, made orthogonal by Löwdin's method, and our own script averages over energy, so counts and shares are approximate.", "A shell's centre is the mean energy of the middle 80% of its filled states, over all its element's atoms, and its marks are the means around their 10% and 90% points. Its count includes its share of the bonds, so a formally empty shell has one too.", "Energies are from the valence-band top, and states are counted down to −12 eV, or −17 for K 3p, La 5d, Te 5s and Te 5p. A shell may have gaps between its marks, so its centre is a mean and needn't be a level. Weight in a distant band can pull a mark far out, and the centre too.", "The shares of the highest filled and the lowest empty state are means over any states that are degenerate with them. Those within 0.3 eV can differ, since a flatter band nearby can outweigh that state.", "The rest of the states lies in shells that aren't named, such as most elements' outer s, or in no orbital, as between the atoms. Most metals' empty p shells aren't projected on, so their neighbours' counts and shares take in part of that weight.", "The empty d shell of Sr is projected on for the shares, and not for the counts.", "The d shells of Sr and La are wide enough to take in part of the neighbours' states, so their weight in the filled states can be too high.", "The f shell of La is empty in the free atom, so its count is mixed in from other states, and its weight in the filled states depends much on the projection.", "r²SCAN puts the empty f levels of La too low, so their share of the lowest empty states can be too high.", "These states are calculated without spin–orbit coupling, which would split Te 5p.", "The remaining notes are on the crystal's structure and ground state.", "The gap in r²SCAN+rVV10 is typically 20 to 30% too narrow, by our tests.", "With spin–orbit coupling a gap in r²SCAN+rVV10 is usually too narrow, so it needn't be nearer the real one than the gap without."], "values": {"filled_shells": {"K 3p": {"electrons_per_atom": 6.0, "centre_eV": -13.06, "lower_mark_eV": -13.1, "upper_mark_eV": -13.0}, "La 5d": {"electrons_per_atom": 1.8, "centre_eV": null, "lower_mark_eV": null, "upper_mark_eV": -1.0}, "La 4f": {"electrons_per_atom": 0.2, "centre_eV": -1.02, "lower_mark_eV": -2.9, "upper_mark_eV": -0.4}, "Te 5s": {"electrons_per_atom": 1.8, "centre_eV": -9.82, "lower_mark_eV": -10.3, "upper_mark_eV": -9.4}, "Te 5p": {"electrons_per_atom": 5.1, "centre_eV": -1.4, "lower_mark_eV": -2.4, "upper_mark_eV": -0.6}}, "shares_within_0.3_eV_of_the_valence_band_top_percent": {"Te 5p": 91, "Sr 4d": 3, "La 4f": 2, "La 5d": 2, "the rest": 2}, "shares_within_0.3_eV_of_the_conduction_band_bottom_percent": {"La 5d": 61, "Sr 4d": 29, "Te 5p": 3, "La 4f": 3, "the rest": 4}, "shares_of_the_highest_filled_state_percent": {"Te 5p": 95, "La 4f": 3, "the rest": 1}, "shares_of_the_lowest_empty_state_percent": {"La 5d": 60, "Sr 4d": 35, "Te 5p": 1, "the rest": 4}}, "structure": {"cell": {"a": 8.097, "b": 4.718, "c": 8.2, "beta": 108.72}, "sites": [["K", "1a", 0, 0, 0], ["Sr", "1e", 0.5, 0.5, 0], ["Sr", "1g", 0.5, 0, 0.5], ["La", "1f", 0, 0.5, 0.5], ["Te", "2m", 0.2447, 0, 0.7392], ["Te", "2n", 0.2529, 0.5, 0.2653]], "relaxed_in": "r²SCAN+rVV10", "starting_structure": "a calculated one from the Alexandria database"}, "ground_state": {"method": "r²SCAN+rVV10", "program": "our DFT code", "energy_above_hull_meV_per_atom": 44, "magnetic_order": "none"}, "notes_on_the_results": {"notes": ["Part of La 5d lies far down, among the s bands, which pull its lower mark down to −8.3 eV, and can pull its centre too, which comes out at −2.30 eV, so neither is given as a value.", "The highest energy at which K 3p holds most of the states is −12.96 eV, and the next band begins 2.45 eV above that."]}, "run_times": {"this_property": ["Our DFT code, r²SCAN+rVV10 single point with density of states, 2 runs (8 atoms, 96 k-points, 672-point k-mesh for the density of states): 33 to 69 s each on 16 vCPUs (Intel Xeon).", "Of these, the runs added for the analysis of the shells (methods run: r²SCAN+rVV10) used 8.8 vCPU-minutes.", "Of these, the runs added for the analysis of the band edges (methods run: r²SCAN+rVV10) used 18 vCPU-minutes.", "A calculation may also rest on runs that weren't added for it."]}}